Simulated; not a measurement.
{"formula": "Cs2RbPu3F12", "space_group": "R-3m", "property": "magnetic ground state among collinear orders", "method": {"name": "r²SCAN", "program": "dft", "known_error": "On compounds of Ce, Yb and the actinides in our tests, it told rightly whether a magnet has a net moment or is an antiferromagnet in 29 of 41, and gave moments to 30 of 43 that have no magnetic order."}, "notes": ["The moments are spins alone, and a site's is that within a sphere whose radius is about 0.4 of its atom's shortest bond.", "The values with spin–orbit coupling rest on a further run, with no atom moved and the spins started along c. All the others leave it out. A small change in an actinide's spin doesn't show that the coupling matters little.", "A partly filled 5f shell has several states in r²SCAN, and a calculation can end in one that is up to 0.1 eV per atom above the lowest, with another gap and another ranking of the magnetic orders.", "The moments on plutonium are the spins alone, without the orbital moment, which opposes the spin and is usually as large or larger. The real moments on plutonium, and their order, may be quite different, or they may vanish. With five 5f electrons plutonium's real moment is about 1 μB at most, and with six it is zero, so a larger spin here doesn't mean a larger real moment.", "r²SCAN puts the filled 5f levels of plutonium too high and the empty ones too low, so the real gap may be much wider than r²SCAN's, as it was by 1.5 to 2 eV in our tests of three dioxides.", "With spin–orbit coupling a gap in r²SCAN is usually too narrow, so it needn't be nearer the real one than the gap without."], "caution": "Some of these results are doubtful; see the notes after them.", "structure": {"cell": {"a": 8.757, "c": 19.549}, "sites": [["Cs", "6c", 0, 0, 0.3736], ["Rb", "3a", 0, 0, 0], ["Pu", "9d", 0.5, 0, 0.5], ["F", "18h", 0.12, 0.88, 0.1392], ["F", "18h", 0.143, 0.857, 0.7218]], "relaxed_in": "r²SCAN", "starting_structure": "a calculated one from the Alexandria database"}, "values": {"magnetic_order": "ferromagnetic", "kind_of_order_is_decided_in_this_method": false, "net_moment_μB_per_formula_unit": 15.0, "magnetisation_T": 0.4, "site_moments_μB": {"Pu": 4.3}, "with_spin_orbit": {"sizes_of_spin_moments_μB": {"Pu": 4.16}, "net_spin_moment_μB_per_formula_unit": 14.58}, "without_it_on_the_same_k_points": {"sizes_of_spin_moments_μB": {"Pu": 4.3}, "net_spin_moment_μB_per_formula_unit": 15.0}, "list_of_orders": [{"order": "spins opposed in none of the Pu–Pu pairs at 4.38 Å and all at 6.99 Å", "energy_meV_per_magnetic_atom": 0.0}, {"order": "parallel spins", "energy_meV_per_magnetic_atom": 0}, {"order": "spins opposed in 2/3 of the Pu–Pu pairs at 4.38 Å and 1/3 at 6.99 Å", "energy_meV_per_magnetic_atom": 4.6}, {"order": "spins opposed in 2/3 of the Pu–Pu pairs at 4.38 Å and 2/3 at 6.99 Å", "energy_meV_per_magnetic_atom": 4.7}]}, "ground_state": {"method": "r²SCAN", "program": "dft", "energy_above_hull_meV_per_atom": 130}, "notes_on_the_results": {"notes": ["By their coarse meshes of k-points, the list's energies can be several meV off.", "The magnetic order is undecided, since the lowest states are too close to rank with confidence. One of them has opposed spins and no net moment, and the values are for another. The pairs that F bridges at over 140° are Pu–F–Pu at 4.38 Å (141°).", "This is the lowest state found from four collinear starts. The list's distances and energies, per Pu, are from rougher runs with fewer k-points, on the structure relaxed from parallel spins. With the full k-points, and relaxed only where that promised a gain, the best other state lies within 0.1 meV per Pu of it."]}}